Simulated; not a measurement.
{"material": "amorphous Sc₂O₃", "defect": "Zr in place of Sc", "method": "These results are calculated by density functional theory, in the hybrid HSE06 unless a key names another functional. The film is modelled by 6 periodic cells, with no surface, which were chosen from 11 for a low energy and a wide gap. First the learned potential PET-MAD-S 1.6 quenched them from the melt at about 300 K/ps, with springs to keep hot anions from pairing. r²SCAN then aged each by keeping whichever of over 100 local disturbances lowered it, and r²SCAN+rVV10 relaxed it to zero stress. Plain r²SCAN then relaxed its atoms once more. Each site is a random Sc atom of a cell. The film only relaxes about the defect, and isn't melted or annealed with it, so an impurity that was there during growth may be bonded otherwise. Our plane-wave PAW DFT code relaxed each charge at fixed volume and spin, first in r²SCAN (500 eV) from distorted starts and from the neighbouring charges' structures, and then in HSE06 (450 eV) from the best of those, at Γ. Spin–orbit coupling and zero-point motion are left out. Charged cells have Kumagai and Oba's correction, and vertical levels that of Gake et al., both in our own code, with the film's dielectric constants from perturbation theory in r²SCAN, at Γ in one to three of its cells.", "known_error": "In our tests, mostly on vacancies, H and main-group guests in oxides and nitrides, a site's thermodynamic level in HSE06 moved by 0.05 eV in VASP at the same structures (root mean square), by 0.2 in a cell four times as large, and by 0.2 with 60% more starts, which moved a mean of six sites by 0.1. Most hardly moved, and a few by 1 eV or more. Those starts moved HSE06's vertical levels by 0.4 eV, and formation energies in both HSE06 and r²SCAN by 0.2, apart from two sites in Si₃N₄. Where we compared them, HSE06's gaps of such cells lay from about 1.5 eV under measured ones (SiO₂ and AlN) to about 1 over (Nb₂O₅), so whether a level near an edge is in a real film's gap isn't settled.", "check_against_measurements": "In HSE06, eleven vertical levels in amorphous oxides were 0.9 eV from measured absorption, photoemission and detrapping energies (root mean square), which misses our bar of 0.6, though an absorption also has the attraction that these leave out. The error in a change was 1.2 eV, against 2.1 for predicting none. HSE06's thermodynamic levels in two silicate glasses failed against redox potentials in melts: under 80% of pairs were in order, and changes were worse than predicting none. A melt compensates each charge and these cells don't, and the errors follow the defect's charge, by about 1 eV for each unit.", "definitions": "A level is the Fermi level at which two relaxed charges are equal in energy, whatever barrier lies between them. A vertical level keeps the atoms of its first charge, and has no attraction between electron and hole. Each method's edges are its own highest filled and lowest empty levels of the same cell with nothing added. They can be tail states, and they and the film's own traps can lie on the miscoordinated atoms that a fast quench leaves. U is the level at which a charge gains an electron less that at which it loses one. It is given only at sites where every carrier is on or beside the defect, and the spin on the Zr changes in both steps with no bond between anions made or broken, so its mean needn't be the difference of the mean levels. A carrier counts as spread if under about half of it lies in a sphere of 15 atoms' volume. So small a cell can't hold a shallow, hydrogen-like state. A state with no unpaired electron is spin-restricted. Each method has its own state of each charge, which is the lowest that it found, except that one with a spread carrier has to be 0.7 eV lower to count, and one with a carrier trapped elsewhere 0.5 eV. Charges that weren't tried can be lower, as the film itself can trap further carriers. A bond is any contact within 0.45 Å of the covalent radii's sum that no third atom bridges at over 80°. Formation energies have the Fermi level at the method's own valence edge, and exchange atoms with ω-Zr and hcp Sc. They leave out what the glass itself gained, where undoing the defect shows a gain. If the Zr held all the change, its formal valence would be the charge plus 3.", "charges_tried": ["+1", "0", "−1"], "sites": 6, "levels": [{"charges": "+1/0", "above_valence_edge_in_hse06_ev": {"mean": 4.76, "standard_deviation": 0.23, "sites": 6}, "below_conduction_edge_in_hse06_ev": {"mean": 0.72, "standard_deviation": 0.2, "sites": 6}, "above_valence_edge_by_site_in_hse06_ev": [4.76, 4.98, 4.82, 5.01, 4.41, 4.58], "above_valence_edge_in_r2scan_ev": {"mean": 3.89, "standard_deviation": 0.2, "sites": 6}}, {"charges": "0/−1", "above_valence_edge_in_hse06_ev": {"mean": 5.05, "standard_deviation": 0.25, "sites": 6}, "below_conduction_edge_in_hse06_ev": {"mean": 0.43, "standard_deviation": 0.17, "sites": 6}, "above_valence_edge_by_site_in_hse06_ev": [5.03, 5.45, 4.97, 5.24, 4.77, 4.87], "above_valence_edge_in_r2scan_ev": {"mean": 4.08, "standard_deviation": 0.29, "sites": 6}}], "vertical_levels": [{"from_charge": "+1", "to_charge": "0", "above_valence_edge_in_hse06_ev": {"mean": 5.54, "standard_deviation": 0.08, "sites": 2}, "below_conduction_edge_in_hse06_ev": {"mean": 0.01, "standard_deviation": 0.02, "sites": 2}, "above_valence_edge_by_site_in_hse06_ev": [5.6, null, null, null, null, 5.48], "notes_on_hse06": ["At 1 of the 6 sites it lies within the conduction band.", "At 4 of the 6 sites there is no value, as a carrier lay away from the defect, the orbital nearest the gap wasn't the defect's, the changed state wasn't found on it, or a calculation failed. The mean leaves such sites out."]}, {"from_charge": "0", "to_charge": "+1", "above_valence_edge_in_hse06_ev": {"mean": 3.61, "standard_deviation": 0.29, "sites": 6}, "below_conduction_edge_in_hse06_ev": {"mean": 1.88, "standard_deviation": 0.23, "sites": 6}, "above_valence_edge_by_site_in_hse06_ev": [3.66, 3.78, 3.51, 4.05, 3.22, 3.43]}, {"from_charge": "−1", "to_charge": "0", "above_valence_edge_in_hse06_ev": {"mean": 4.13, "standard_deviation": 0.28, "sites": 6}, "below_conduction_edge_in_hse06_ev": {"mean": 1.36, "standard_deviation": 0.22, "sites": 6}, "above_valence_edge_by_site_in_hse06_ev": [4.08, 4.49, 4.05, 4.43, 3.82, 3.88]}], "u_by_charge_in_hse06_ev": {"0": {"mean": 0.29, "standard_deviation": 0.11, "sites": 6}}, "states_in_hse06": [{"charge": "+1", "sites_where_it_is_the_lowest_of_the_charges_tried_somewhere_in_the_gap": 6, "sites_by_unpaired_electrons": {"0": 6}, "bonds_of_the_added_Zr": {"O": {"mean_number": 6.5, "mean_length_angstrom": 2.16}}, "formation_energy_in_r2scan_ev": {"mean": -2.33, "standard_deviation": 0.19, "sites": 6}}, {"charge": "0", "sites_by_where_its_carriers_lie": {"on or beside the defect": 6}, "sites_where_it_is_the_lowest_of_the_charges_tried_somewhere_in_the_gap": 6, "sites_by_unpaired_electrons": {"1": 6}, "sites_by_element_with_most_spin": {"Zr": 6}, "spin_on_the_added_Zr_where_the_state_has_unpaired_electrons": {"mean": 0.41, "standard_deviation": 0.05, "sites": 6}, "bonds_of_the_added_Zr": {"O": {"mean_number": 6.3, "mean_length_angstrom": 2.19}}, "formation_energy_in_r2scan_ev": {"mean": 1.56, "standard_deviation": 0.17, "sites": 6}}, {"charge": "−1", "sites_by_where_its_carriers_lie": {"on or beside the defect": 6}, "sites_where_it_is_the_lowest_of_the_charges_tried_somewhere_in_the_gap": 6, "sites_by_unpaired_electrons": {"0": 6}, "bonds_of_the_added_Zr": {"O": {"mean_number": 6.3, "mean_length_angstrom": 2.22}}, "formation_energy_in_r2scan_ev": {"mean": 5.65, "standard_deviation": 0.37, "sites": 6}}], "film": {"cells": 6, "atoms_in_a_cell": {"O": 63, "Sc": 42}, "atoms_of_all_its_cells_by_number_of_bonds_in_r2scan": {"O": {"3": 54, "4": 289, "5": 35}, "Sc": {"5": 50, "6": 171, "7": 31}}, "density_in_r2scan_rvv10_g_per_cm3": 3.82, "static_dielectric_constant_in_r2scan": 20.23, "electronic_dielectric_constant_in_r2scan": 4.37, "gap_in_hse06_ev": 5.48, "gap_in_r2scan_ev": 4.2, "cells_found_to_trap_one_hole_stably_with_nothing_added_in_hse06": "6 of 6", "level_of_that_hole_above_valence_edge_in_hse06_ev": {"mean": 0.9, "standard_deviation": 0.07, "sites": 6}, "cells_found_to_trap_one_electron_stably_with_nothing_added_in_hse06": "6 of 6", "level_of_that_electron_above_valence_edge_in_hse06_ev": {"mean": 4.99, "standard_deviation": 0.14, "sites": 6}}, "run_times": ["a batch of r²SCAN relaxations in our DFT code, 72 runs (105 atoms): 11 to 379 s each on 16 vCPUs (AMD EPYC, Intel Xeon).", "a batch of HSE06 relaxations in our DFT code, 32 runs (105 atoms): 36 to 521 s each on 16 vCPUs (AMD EPYC, Intel Xeon).", "a batch of HSE06 single points in our DFT code, 6 runs (105 atoms): 89 to 203 s each on 16 vCPUs (AMD EPYC)."]}